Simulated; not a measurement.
{"formula": "BaMnO3", "space_group": "P6_3/mmc", "property": "relaxed structure and ground state", "method": {"name": "r²SCAN", "program": "dft", "in_general": "The crystal is relaxed with density functional theory in a plane-wave PAW code, using r²SCAN, a meta-GGA functional, with spin. DFT starts from a learned potential's guess (PET-MAD or PET-OMat) where that lies near the starting structure, and from the starting structure too where the guess goes far. A few collinear magnetic orders are tried wherever a moment survives, and the relaxation keeps the starting symmetry unless such an order lowers it. All this is at 0 K, for perfectly ordered crystals, without zero-point energy, spin–orbit coupling, a Hubbard U or long-range dispersion forces."}, "values": {"volume_Å3_per_atom": 13.58, "density_g_per_cm3": 5.88, "formation_energy_eV_per_atom": -2.621, "cohesive_energy_eV_per_atom": 5.38, "band_gap_eV": 2.7, "least_direct_gap_eV": 2.75, "magnetic_order": "antiferromagnetic", "net_spin_moment_μB_per_formula_unit": 0.0, "largest_atomic_spin_moment_μB": 2.39}, "structure": {"cell": {"a": 5.712, "c": 4.805}, "sites": [["Ba", "2c", "1/3", "2/3", 0.25], ["Mn", "2a", 0, 0, 0], ["O", "6h", 0.8517, 0.7034, 0.25]], "relaxed_in": "r²SCAN", "starting_structure": "a calculated one from the Materials Project", "before_relaxation": {"space_group": "P6_3mc", "cell": {"a": 5.721, "c": 4.882}, "sites": [["Ba", "2b", "1/3", "2/3", 0], ["Mn", "2a", 0, 0, 0.2344], ["O", "6c", 0.1477, 0.8523, 0.4842]]}}, "measured": ["Measured at an unlisted temperature: a = 5.699 Å and c = 4.815 Å (Cussen and Battle, Chemistry of Materials 12, 831, 2000; COD 4002228). The relaxed volume is 0.2% larger. In the measured cell, the relaxed fractional coordinates put every atom within 0.02 Å of its measured place."], "notes_on_the_results": {"notes": ["Relaxed BaMnO₃: space group P6_3/mmc, 10 atoms in the primitive cell, 13.58 Å³ per atom, 5.88 g/cm³", "The crystal began in space group P6_3mc with 10 atoms in the primitive cell, and ended within 0.03 Å of this higher symmetry.", "Neighbours: Ba has 12 O (6 at 2.86 and 6 at 3.02 Å) [BaO₁₂ anticuboctahedron]. Mn has 6 O at 1.90 Å and 2 Mn at 2.40 Å [MnO₆ octahedron, angles 84 to 96°]. O has 2 Mn at 1.90 Å (79° apart) and 4 Ba (2 at 2.86 and 2 at 3.02 Å). The shortest Ba–Mn distance is 3.51 Å.", "DFT ends in this structure both from the starting structure and from a learned potential's guess.", "Formation energy: −2.621 eV per atom, from bcc Ba (space group Im-3m), antiferromagnetic δ-Mn (space group Im-3m, lower in r²SCAN than its usual form) and O₂ molecules.", "Magnetism: antiferromagnetic, with no net moment. Spins are opposed in all of the Mn–Mn pairs at 2.40 Å. The spins form alternating (102) layers, 2.2 Å apart. The moments within atomic spheres, whose radii are about 0.4 of each atom's shortest bond and so grow with it, are Mn ±2.39 μB.", "This is the lowest state found from seven collinear starts. On the structure relaxed from parallel spins, rougher runs with fewer k-points give the states these energies in meV per Mn, by the share of Mn–Mn pairs that are opposed: this order (all at 2.44 Å and 2/3 at 5.70 Å), −149; all at 2.44 Å and none at 5.70 Å, −147; half at 2.44 Å and 2/3 at 5.70 Å, −77; half at 2.44 Å and none at 5.70 Å, −75; parallel, 0. With each relaxed and with the full k-points, this state lies 160 meV per Mn below parallel spins. The list leaves out further states, from −2.0 up.", "Band gap (r²SCAN): 2.70 eV, indirect. The least direct gap is 2.75 eV. That is in the zone of the magnetic cell, which is twice as large as the crystal's primitive cell and folds its bands."]}, "run_times": {"this_calculation": ["The learned potential PET-OMat, first guess at the structure, which DFT may not use (10 atoms): 10 s on 4 vCPUs (Intel Xeon).", "r²SCAN single point, 9 runs: from 5 s (10 atoms, 4×4×4 k-mesh, light settings) to 14 s (20 atoms, 32 k-points, spin-polarised, light settings) on 4 vCPUs, summing to 84 s.", "r²SCAN single point (20 atoms, 144 k-points, spin-polarised): 9 s on 16 vCPUs (AMD EPYC).", "r²SCAN relaxation, 3 runs (10 atoms, spin-polarised): from 9 s (80 k-points, 2 steps) to 15 s (80 k-points, 7 steps) on 4 vCPUs (AMD EPYC), summing to 35 s.", "r²SCAN relaxation, 3 runs (spin-polarised): from 9 s (10 atoms, 392 k-points, 2 steps) to 15 s (20 atoms, 36 k-points, 7 steps) on 16 vCPUs (AMD EPYC), summing to 39 s.", "r²SCAN single point with band energies, 2 runs (20 atoms, 144 k-points, spin-polarised): 10 s (bands at 8 k-points) and 53 s (bands at 72 k-points) on 16 vCPUs.", "Together these used 38 vCPU-minutes."]}}